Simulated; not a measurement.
{"formula": "CsV3O6(SeO3)2", "space_group": "P6_3", "property": "phonon spectrum", "method": {"name": "harmonic phonons by finite displacements in r²SCAN", "program": "The DFT code for the forces and phonopy 4.13 for the dynamical matrices, with our own scripts for the force constants, their interpolation and the sums", "known_error": "In our tests of r²SCAN on insulators without moments, the highest optical frequency at Γ, without any longitudinal shift, was typically 1.3% from the measured one (91 crystals) and the entropy at 298 K 1.2% (62), with nine in ten within about 6 and 4%, but one soft polar mode was 30% too low. Those tests had phonopy's usual interpolation, and not this one, which hasn't been tested against measurement. It's least sure for the softest sound waves, which it can make too stiff or too soft, and so for the displacements, above all in layers, chains or molecules."}, "notes": ["The force constants are from frozen waves at 4 distinct wavevectors, on a superlattice that is at least 14 Å across.", "The LO–TO splitting is from Born charges and ε∞ found by perturbation theory with r²SCAN.", "The optical frequencies at Γ are without the shift of the longitudinal modes.", "The sums over the modes are given whether or not the crystal survives to each temperature, and leave out anharmonicity and thermal expansion.", "An instability between the calculated wavevectors could be missed, as could a weak one to a uniform strain.", "The Debye temperature is that of a Debye spectrum with the same mean frequency, and can lie far from the usual one, which rests on the sound waves.", "The remaining notes are on the crystal's structure and ground state.", "In a chromate or an alkali metal's vanadate, the gap in r²SCAN can be too wide, as four were by 15 to 23% in our tests."], "values": {"has_imaginary_modes": false, "highest_frequency_cm-1": 977, "optical_frequencies_at_gamma_cm-1": [49, 49, 53, 55, 62, 62, 67, 69, 69, 120, 120, 122, 122, 142, 143, 143, 150, 150, 160, 192, 192, 192, 192, 192, 209, 210, 215, 218, 218, 219, 219, 229, 234, 235, 235, 236, 236, 268, 268, 271, 271, 279, 285, 290, 292, 294, 294, 295, 295, 306, 308, 329, 329, 338, 339, 343, 343, 387, 387, 396, 396, 419, 419, 422, 422, 430, 433, 433, 435, 435, 455, 457, 467, 486, 491, 491, 492, 492, 520, 521, 529, 653, 653, 660, 660, 706, 706, 713, 713, 754, 754, 755, 755, 815, 822, 829, 831, 835, 855, 923, 926, 972, 972, 973, 973], "highest_longitudinal_frequency_at_gamma_cm-1": 974, "frequencies_at_zone_boundary_cm-1": {"A": [31, 31, 31, 31, 40, 40, 62, 62, 66, 66, 67, 67, 120, 120, 123, 123, 145, 145, 146, 146, 149, 149, 192, 192, 193, 193, 202, 202, 214, 214, 218, 218, 219, 219, 232, 232, 235, 235, 236, 236, 268, 268, 272, 272, 282, 282, 293, 293, 294, 294, 294, 294, 307, 307, 334, 334, 337, 337, 339, 339, 388, 388, 397, 397, 419, 419, 422, 422, 432, 432, 436, 436, 455, 455, 468, 468, 490, 490, 492, 492, 519, 519, 528, 528, 656, 656, 657, 657, 709, 709, 710, 710, 755, 755, 755, 755, 824, 824, 834, 834, 857, 857, 926, 926, 973, 973, 973, 973], "M": [43, 46, 54, 57, 57, 59, 63, 63, 68, 71, 72, 78, 89, 97, 134, 137, 143, 146, 153, 155, 171, 172, 175, 175, 179, 184, 187, 190, 195, 201, 210, 210, 234, 237, 239, 240, 244, 244, 249, 251, 269, 270, 276, 279, 281, 282, 288, 289, 298, 300, 302, 306, 318, 323, 323, 334, 336, 338, 346, 351, 388, 400, 402, 408, 412, 413, 419, 420, 421, 433, 435, 435, 439, 445, 461, 465, 484, 487, 496, 499, 504, 504, 511, 511, 652, 662, 682, 682, 700, 702, 708, 713, 765, 766, 817, 822, 824, 825, 859, 860, 884, 884, 938, 942, 963, 966, 976, 976], "L": [45, 45, 56, 56, 58, 58, 64, 64, 69, 69, 73, 73, 95, 95, 136, 136, 144, 144, 154, 154, 172, 172, 175, 175, 181, 181, 189, 189, 197, 197, 210, 210, 236, 236, 239, 239, 244, 244, 252, 252, 269, 269, 278, 278, 281, 281, 290, 290, 299, 299, 306, 306, 320, 320, 326, 326, 334, 334, 347, 347, 395, 395, 408, 408, 414, 414, 420, 420, 430, 430, 434, 434, 441, 441, 463, 463, 481, 481, 500, 500, 505, 505, 510, 510, 657, 657, 684, 684, 701, 701, 709, 709, 765, 765, 821, 821, 824, 824, 859, 859, 884, 884, 941, 941, 962, 962, 976, 976]}, "dispersion_cm-1": {"(ζ, 0, 0)": {"ζ = 0": [0, 0, 0, 49, 49, 53, 55, 62, 62, 67, 69, 71, 120, 120, 122, 124, 141, 143, 143, 150, 154, "…", 923, 926, 972, 972, 973, 974], "ζ = 1/4*": [31, 34, 46, 52, 53, 56, 58, 65, 68, 70, 74, 76, 106, 112, 115, "…", 934, 972, 972, 976, 977], "ζ = 1/2": [43, 46, 54, 57, 57, 59, 63, 63, 68, 71, 72, 78, 89, 97, 134, "…", 942, 963, 966, 976, 977]}, "(ζ, ζ, 0)": {"ζ = 0": [0, 0, 0, 49, 49, 53, 55, 62, 62, 67, 69, 71, 120, 120, 122, 124, 141, 143, 143, 150, 154, "…", 923, 926, 972, 972, 973, 974], "ζ = 1/3*": [44, 44, 55, 55, 59, 60, 63, 63, 65, 74, 74, 75, 120, 122, 122, 123, 125, 125, 145, 145, 166, 171, 171, "…", 866, 954, 954, 954, 964, 975, 975], "ζ = 1/2": [43, 46, 54, 57, 57, 59, 63, 63, 68, 71, 72, 78, 89, 97, 134, "…", 942, 963, 966, 976, 977]}, "(0, 0, ζ)": {"ζ = 0": [0, 0, 0, 49, 49, 53, 61, 62, 62, 67, 69, 69, 120, 120, 122, 122, 142, 143, 143, 150, 150, 160, 192, 192, 192, 192, 192, "…", 859, 926, 926, 972, 972, 973, 973], "ζ = 1/4*": [16, 16, 22, 43, 43, 50, 61, 63, 64, 65, 68, 69, 119, 121, 122, 123, "…", 859, 926, 926, 972, 972, 973, 973], "ζ = 1/2": [31, 31, 31, 31, 40, 40, 62, 62, 66, 66, 67, 67, 120, 120, 123, 123, 145, 145, 146, 146, 149, 149, 192, 192, 193, 193, 202, 202, 214, 214, "…", 824, 824, 834, 834, 857, 857, 926, 926, 973, 973, 973, 973]}}, "density_of_states": {"bin_width_cm-1": 50, "percent_of_modes": [3, 9, 6, 9, 9, 11, 9, 2, 11, 6, 4, 0, 0, 4, 3, 2, 4, 3, 2, 4]}, "mean_frequency_cm-1": 392, "mean_frequency_by_element_cm-1": {"Cs": 58, "V": 364, "Se": 262, "O": 449}, "debye_temperature_of_the_mean_frequency_K": 753, "widest_gap_cm-1": 123, "branch_groups": [{"branches": 12, "range_cm-1": [0, 81], "kinetic_energy_percent": {"Cs": 49, "Se": 21, "O": 18, "V": 12}}, {"branches": 48, "range_cm-1": [89, 351], "kinetic_energy_percent": {"O": 65, "V": 20, "Se": 15}}, {"branches": 24, "range_cm-1": [386, 529], "kinetic_energy_percent": {"O": 80, "V": 17}}, {"branches": 8, "range_cm-1": [652, 714], "kinetic_energy_percent": {"O": 81, "Se": 15}}, {"branches": 16, "range_cm-1": [754, 977], "kinetic_energy_percent": {"O": 81, "V": 16}}], "zero_point_energy_meV_per_atom": 73.0, "vibrational_free_energy_meV_per_atom": {"50 K": 73, "100 K": 71, "200 K": 61, "298 K": 43, "600 K": -44, "1000 K": -213}, "vibrational_entropy_J_per_K_mol_atoms": {"50 K": 2.1, "100 K": 5.8, "200 K": 13.5, "298 K": 20.0, "600 K": 34.5, "1000 K": 46.5}, "isochoric_heat_capacity_J_per_K_mol_atoms": {"50 K": 3.4, "100 K": 7.8, "200 K": 14.5, "298 K": 18.2, "600 K": 22.6, "1000 K": 24.0}, "isochoric_specific_heat_at_298_K_J_per_g_K": 0.516, "mean_on_site_force_constant_N_per_m": {"Cs": 30, "V": 593, "Se": 522, "O": 250}, "rms_displacement_along_one_axis_at_298_K_Å": {"Cs": 0.141, "V": 0.087, "Se": 0.093, "O": 0.107}, "rms_displacement_along_one_axis_at_0_K_Å": {"Cs": 0.049, "V": 0.04, "Se": 0.039, "O": 0.06}, "rms_displacement_by_axis_at_298_K_Å": {"Cs": {"c": 0.162, "perpendicular to c": 0.13}, "V": {"c": 0.1, "perpendicular to c": 0.079}, "Se": {"c": 0.085, "perpendicular to c": 0.097}, "O": {"c": 0.113, "perpendicular to c": 0.103}}}, "structure": {"cell": {"a": 7.124, "c": 11.732}, "sites": [["Cs", "2b", "1/3", "2/3", -0.0063], ["V", "6c", 0.1225, 0.3331, 0.3115], ["Se", "2a", 0, 0, 0.0942], ["Se", "2b", "1/3", "2/3", 0.5323], ["O", "6c", 0.0819, 0.5377, 0.2856], ["O", "6c", 0.1164, 0.8663, 0.1572], ["O", "6c", 0.121, 0.8704, 0.8426], ["O", "6c", 0.1995, 0.7834, 0.471]], "relaxed_in": "r²SCAN", "starting_structure": "a measured one from the Crystallography Open Database"}, "ground_state": {"method": "r²SCAN", "program": "dft", "energy_above_hull_meV_per_atom": 0, "magnetic_order": "none"}, "notes_on_the_results": {"notes": ["For the interpolation, each force constant, apart from the dipoles' part, which is summed by Ewald's method, is shared among its pair's periodic images, with weights that fall as the seventh power of their distance, and the shares are then adjusted to meet Born and Huang's conditions of rotational invariance and zero stress. That leaves the modes at the superlattice's own wavevectors as they were calculated.", "The zone's boundary is listed only where a wave doubles the cell. The softest mode there has 29% of its kinetic energy on O, 24% on V, 24% on Se and 22% on Cs, and moves the atoms mostly perpendicular to c.", "The dispersion's lines are in the reciprocal axes of the conventional cell, and run from Γ up to the wave that doubles the primitive cell. A point with * is interpolated, which is least sure for the lowest branches, and can make a real mode imaginary, or an imaginary one real. At ζ = 0 the longitudinal modes have their shift for that direction. Only the lowest and the highest modes are listed, and … stands for the rest."]}, "run_times": {"this_property": ["r²SCAN single point, 163 runs: from 22 s (36 atoms, 4×4×4 k-mesh) to 2.6 min (72 atoms, 32 k-points) on 16 vCPUs, summing to 3.9 h.", "r²SCAN DFPT permittivity and Born charges with their ground state (36 atoms, 48 k-points, further k-points of its own for the field's response): 58 s on 16 vCPUs (Intel Xeon).", "phonopy, phonon spectrum and thermal properties from given force constants (36 atoms): 9 s on 4 vCPUs (AMD EPYC).", "phonopy, phonon spectrum and thermal properties from given force constants (36 atoms): 1.9 min on 1 vCPU (Intel Xeon).", "phonopy, phonon density of states from given force constants (36 atoms): 32 s on 1 vCPU (Intel Xeon).", "phonopy, phonon dispersion from given force constants (36 atoms): 3 s on 1 vCPU (Intel Xeon).", "Together these used 62 vCPU-hours."]}}